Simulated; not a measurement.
{"formula": "C24H32FeN8O4", "space_group": "P-1", "property": "effective masses", "method": {"name": "r²SCAN+rVV10 without spin–orbit coupling or phonons, as the bare bands' conductivity masses, averaged over each edge's carriers at 300 K", "program": "The DFT code and BoltzTraP2 26.3.1", "known_error": "We have no test on magnets or on bands as narrow as its electrons' and holes', whose masses depend strongly on the functional, and whose real carriers often hop as small polarons."}, "notes": ["A carrier's mass is the harmonic mean over directions.", "The distance to the next band is the least at one k-point, among the states within 0.1 eV of the edge.", "The moments are held in their order, which a real crystal may have lost at 300 K. Another order, even of nearly the same energy, can halve or double a heavy mass.", "Values are capped at 50 mₑ. A heavier mass is only rough, and the interpolation's noise can make it far too light.", "The remaining notes are on the crystal's structure and ground state.", "Without a U, the gap in r²SCAN+rVV10 of a compound with moments on an open d shell can be several times too narrow.", "r²SCAN+rVV10 can choose the wrong magnetic order, or give one to a crystal that really has none."], "caution": "Some of these results are doubtful; see the notes after them.", "values": {"electron_mass_mₑ": 4.3, "electron_masses_by_direction_mₑ": {"at 5° from c": 2.2, "at 6° from a": 4.3, "normal to the ac plane": "over 50"}, "electron_mass_within_layers_mₑ": 2.9, "electron_density_of_states_mass_mₑ": 9.8, "effective_density_of_conduction_states_at_300_K_per_cm3": 7.7e+20, "distance_to_the_next_conduction_band_of_its_spin_eV": 0.0, "hole_mass_mₑ": "over 50", "hole_masses_by_direction_mₑ": {"at 7° from c": 44, "at 7° from a": "over 50", "normal to the ac plane": "over 50"}, "hole_mass_within_layers_mₑ": "over 50", "hole_density_of_states_mass_mₑ": 11, "effective_density_of_valence_states_at_300_K_per_cm3": 8.9e+20, "distance_to_the_next_valence_band_of_its_spin_eV": 0.5}, "structure": {"cell": {"a": 7.291, "b": 8.616, "c": 11.312, "alpha": 78.6, "beta": 89.53, "gamma": 69.92}, "sites": [["N", "2i", 0.1664, 0.593, 0.4731], ["N", "2i", 0.2022, 0.9897, 0.1311], ["N", "2i", 0.2135, 0.99, 0.8779], ["N", "2i", 0.2809, 0.4724, 1.0187], ["H", "2i", 0.0058, 0.3989, 0.6775], ["H", "2i", 0.0565, 0.2047, 0.6309], ["H", "2i", 0.0166, 0.7903, 0.5503], ["H", "2i", 0.1324, 0.6647, 0.8782], ["H", "2i", 0.1557, 0.716, 0.2908], ["H", "2i", 0.2523, 0.3407, 0.1916], ["H", "2i", 0.2485, 0.3425, 0.4516], ["H", "2i", 0.3183, 0.5222, 0.1874], ["H", "2i", 0.283, 0.2507, 0.9679], ["H", "2i", 0.2478, 0.9205, 0.4082], ["H", "2i", 0.2504, 0.9261, 0.6248], ["H", "2i", 0.2989, 0.4128, 0.8477], ["H", "2i", 0.3771, 0.3769, 0.571], ["H", "2i", 0.4293, 0.4364, 0.4179], ["H", "2i", 0.493, 0.3329, 0.1583], ["H", "2i", 0.5052, 0.2922, 0.9508], ["Fe", "1a", 0, 0, 0], ["C", "2i", 0.06, 0.6808, 0.3576], ["C", "2i", 0.1338, 0.6649, 0.57], ["C", "2i", 0.164, 0.6307, 0.9766], ["C", "2i", 0.3393, 0.4137, 0.1469], ["C", "2i", 0.3141, 0.4279, 0.4787], ["C", "2i", 0.3457, 0.3498, 0.9414], ["C", "2i", 0.3397, 0.9863, 0.1852], ["C", "2i", 0.3435, 1.0019, 0.8202], ["C", "2i", 0.3576, 0.9571, 0.4481], ["C", "2i", 0.3583, 0.9613, 0.5698], ["C", "2i", 0.5015, 0.9867, 0.2479], ["C", "2i", 0.4999, 0.9947, 0.3757], ["O", "2i", 0.0969, 0.7334, 0.0434], ["O", "2i", 0.2193, 0.6029, 0.6706]], "relaxed_in": "r²SCAN+rVV10", "starting_structure": "a measured one from the Crystallography Open Database"}, "ground_state": {"method": "r²SCAN+rVV10", "program": "dft", "energy_above_hull_meV_per_atom": 206, "magnetic_order": "antiferromagnetic"}, "notes_on_the_results": {"notes": ["Electrons: 2.17 mₑ at 5° from c, 4.34 at 6° from a and 1100 normal to the ac plane, with a harmonic mean of 4.33. Within the layers the mass runs from 2.17 mₑ at 5° from c to 4.34 at 6° from a, with a harmonic mean of 2.89. Their density-of-states mass, with all bands and valleys, is 9.82 mₑ. At the edge's own wavevector, the next band of its spin lies 0.10 eV higher. Among the states within 0.1 eV of the edge, that vertical distance falls to zero.", "Holes: 43.6 mₑ at 7° from c, 68 at 7° from a and over 100000 normal to the ac plane, with a harmonic mean of 80. Within the layers the mass runs from 43.6 mₑ at 7° from c to 68 at 7° from a, with a harmonic mean of 53, or 46.6 with the heavier counted as 50. Their density-of-states mass, with all bands and valleys, is 10.8 mₑ. At the edge's own wavevector, the next band of its spin lies 0.52 eV lower. Among the states within 0.1 eV of the edge, that vertical distance falls to about 0.50 eV.", "The gap of these bands, 1.33 eV, is well under HSE06's, 3.22, but HSE06 can overstate the gaps of such compounds, so either may be the nearer.", "The magnetic cell is twice as large as the crystal's primitive cell. That folds the bands, so the next band can be the same one, brought from another wavevector.", "The remaining notes are on the crystal's structure and ground state.", "The crystal's relaxation moved far from the starting structure."]}, "run_times": {"this_property": ["r²SCAN+rVV10 single point with band energies, 6 runs (138 atoms, 32 k-points, spin-polarised): from 1.7 min (bands at 23 k-points) to 11 min (bands at 320 k-points) on 16 vCPUs (AMD EPYC), summing to 42 min.", "BoltzTraP2, band interpolation and Boltzmann transport (138 atoms, 6 bands, 458 irreducible k-points): 3 s on 4 vCPUs (Intel Xeon).", "Together these used 11 vCPU-hours."]}}